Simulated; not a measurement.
{"formula": "CaMg2As2", "space_group": "P-3m1", "property": "electronic permittivity and Born charges", "method": {"name": "HSE06 perturbation theory, with the ions held, on the structure from r²SCAN", "program": "dft", "known_error": "In our tests of HSE06 on 19 crystals without moments, the electronic permittivity was typically 2% from the measured one, and at worst 35% too low."}, "notes": ["The indices and the reflectance, at normal incidence, hold well below the gap and above the vibrations, and the polarisability is by Clausius and Mossotti's relation. A single permittivity is a mean over directions, and the single index and the reflectance follow from the mean electronic permittivity. The principal indices are listed lowest first, and the birefringence is their spread.", "Tensors have x along a and y in the plane of a and b, and a Born tensor is that of the atom at its site's listed position, with a row for each direction of the field.", "The structure's stability wasn't tested in HSE06.", "The remaining notes are on the crystal's structure and ground state.", "The gap in r²SCAN is typically 20 to 30% too narrow, by our tests."], "values": {"electronic_permittivity": 7.67, "refractive_index": 2.77, "principal_refractive_indices": [2.751, 2.751, 2.808], "birefringence": 0.057, "reflectance_below_the_gap": 0.22, "electronic_polarisability_Å3_per_formula_unit": 19.2, "electronic_permittivity_tensor": [[7.57, 0, 0], [0, 7.57, 0], [0, 0, 7.88]], "born_charges_e": [{"site": "Ca", "mean": 2.39, "tensor": [[2.28, 0, 0], [0, 2.28, 0], [0, 0, 2.6]]}, {"site": "Mg", "mean": 1.74, "tensor": [[1.78, 0, 0], [0, 1.78, 0], [0, 0, 1.68]]}, {"site": "As", "mean": -2.94, "tensor": [[-2.92, 0, 0], [0, -2.92, 0], [0, 0, -2.98]]}]}, "structure": {"cell": {"a": 4.347, "c": 7.116}, "sites": [["Ca", "1a", 0, 0, 0], ["Mg", "2d", "1/3", "2/3", 0.3662], ["As", "2d", "1/3", "2/3", 0.7493]], "relaxed_in": "r²SCAN", "starting_structure": "a measured one from the Crystallography Open Database"}, "ground_state": {"method": "r²SCAN", "program": "dft", "energy_above_hull_meV_per_atom": 0, "magnetic_order": "none"}, "run_times": {"this_property": ["HSE06 single point (5 atoms, 48 k-points): 9 s on 16 vCPUs (AMD EPYC).", "HSE06 DFPT permittivity and Born charges with their ground state (5 atoms, 48 k-points, 600-point k-mesh for the field's response in a reduced basis, 18-point k-mesh for the exact exchange in that response): 12 min on 16 vCPUs (Intel Xeon).", "Together these used 3.1 vCPU-hours."]}}